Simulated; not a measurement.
{"reaction": "[Hf(OH)₂(H₂O)₆]²⁺ + C₃H₆O₃ ⇌ [Hf(C₃H₄O₃)(H₂O)₆]²⁺ + 2 H₂O", "what": "Exchange of hydroxide, oxide or water for C₃H₆O₃, to give Hf(IV) with 1 × L-lactate, at a net charge of +2", "ligand": {"name": "L-lactate", "as_a_neutral_molecule": "C₃H₆O₃", "SMILES_without_its_movable_protons,_and_with_its_donors_numbered": "[O-:1][C@@H](C)C([O-:2])=[O:3]"}, "about": "An equilibrium in water at 25 °C and infinite dilution, of the sort that decides what wet etches, cleans and polishes dissolve and keep in solution. A complex here has one central atom, and is given in its lowest form found, with whatever number of bound waters that has. Ions and ligands are crossed to fill series, so many of these species would really precipitate, polymerise or react further, or form too slowly to be seen, and none of that is considered.", "series": ["Exchange of hydroxide, oxide or water for C₃H₆O₃, to give M(IV) with 1 × L-lactate, at a net charge of +2", "Exchange of hydroxide, oxide or water for L, with a charge of 0, to give Hf(IV) with 1 × L, at a net charge of +2", "Exchange of hydroxide, oxide or water for C₃H₆O₃, to give Hf(IV) with n × L-lactate, at a net charge of +2", "Exchange of hydroxide, oxide or water for C₃H₆O₃, to give Hf(IV) with 1 × L-lactate, at a net charge of q"], "method": {"solvent": "There are two models of the water, both inside a continuum. The fuller one gives each solute 12 explicit outer waters, beyond any that are bound to its centre. The other has no outer waters. The continuum has no hydrogen bonds, and hydrates small or highly charged ions too weakly, so without outer waters a reaction that neutralises charge is often too favourable by many powers of ten.", "structures": "The learned potential OrbMol-v2, with a cheap continuum and corrections from DFT, searched the number of bound waters, the donors, the protons' places, the shape and the conformation. The lowest forms were then relaxed in B3LYP-D4 by PySCF, in C-PCM water with SMD's radii, with def2-SVP on H to F, def2-TZVP on heavier atoms (less the main groups' f functions), and diffuse functions on N, chalcogens and halogens. They were ranked by their free energy in ωB97M-V, the main method, less 8 kJ/mol for each bound water, which is our estimate of its gain from outer waters. The lowest was given outer waters, as were any close second and any likely form with one or two more bound waters, which may last only among outer ones. The lowest of those was then taken, by that method and the potential's vibrations, or by DFT's own where those were in doubt. It's used in every method. The model with no outer waters uses the form from which that cluster was begun, which needn't be its own lowest. Except under its clusters, a species is described below as it is with no outer waters.", "outer_waters": "The learned potential searched about 250 arrangements of the outer waters on that form, and B3LYP-D4 relaxed the whole of the likeliest cluster in which the solute keeps its protons and ligands. Its vibrations are from one-sided differences of DFT's forces, less the potential's estimate of their anharmonic error. A solute X has the chemical potential of X(H₂O)₁₂, less that of (H₂O)₁₂ at a twelfth of the liquid's concentration. One minimum so stands for the liquid's many arrangements. Bound waters may come off as it relaxes, which leaves more than 12 outer ones, and those further ones are subtracted at water's own chemical potential. The solute's conformation isn't searched again among the waters, so it may keep an inner hydrogen bond that they would really open. A free ligand, or an ion with only water's ligands, usually has the mean of two or three independent searches. Any CCSD(T) value with outer waters is ωB97M-V's, plus what CCSD(T) changes in the reaction without them, in which each proton is for this counted as H₃O⁺ less H₂O. There is none if a species has another form among the waters.", "free_energies": "All methods share the terms for nuclear motion: a rigid rotor with B3LYP-D4's unscaled harmonic vibrations, from differences of its forces, with Grimme's free-rotor entropy for modes under about 100 cm⁻¹. Small imaginary wavenumbers, which waters' nearly free turns often give, count as real. The terms include the spin's multiplicity and the symmetry number, which for a complex and its clusters is that of its donors on the nearest ideal polyhedron, halved if it's chiral and its ligand isn't. A linear complex has the whole molecule's, if that is larger. Other forms, conformers and orbital degeneracy aren't counted. Solutes are at 1 mol/L, and water is the pure liquid.", "stand_ins": "So it searched again, with a closed-shell element standing in for the centre, for the outer waters of [Hf(OH)₂(H₂O)₆]²⁺, and for the outer waters of [Hf(C₃H₄O₃)(H₂O)₆]²⁺. DFT relaxed both results with the real element, and the second was taken if it was clearly lower or a new form.", "energies": "Final energies are single points by PySCF, in the def2-TZVPD basis with density fitting, in SMD's continuum of water at 25 °C, with SMD18's radii for Br and I and at least 2 Å for each metal. Elements past Kr have def2's scalar-relativistic core potentials, and there is no other relativity, no spin–orbit coupling and no counterpoise correction. The second continuum is C-PCM, with 1.2 times the van der Waals radii (1.32 Å for H, and at least 2.4 Å for metals) and no surface tensions. The values in a vacuum are on the same structures. There most ions with two or more negative charges don't bind their last electrons, which only the basis holds in.", "water": "With outer waters, a water molecule's chemical potential is the step from (H₂O)₁₂ to (H₂O)₁₃, by the means of about 16 searches of each. Without them, it's that of one molecule in the continuum, at 55.34 mol/L.", "properties": "Charges, spins and Wiberg's bond orders are of ωB97M-V's orbitals in SMD, in intrinsic atomic orbitals that are built on the free atoms' Hartree–Fock orbitals. The frontier levels are that calculation's too, where the lowest empty one is often a diffuse state, and the dipole is about the centre of mass.", "tests": "Of 464 species that were searched again with twice the starts, 13 came out over 14 kJ/mol lower with outer waters, which is 2.5 powers of ten in a constant, and 13 as much higher. The largest fall was 25 kJ/mol. Of 925 searches of outer waters on ions that had several, 1 ended over 25 kJ/mol above their middle one, or the lower of two. Such a stray is left out, but wouldn't be noticed in a complex with a ligand, which nearly always has only one. In 189 reactions with no outer waters, ωB97M-V/def2-QZVPPD was 2.9 kJ/mol from the main method on average (4.2% of their free energies' mean size). In 189 reactions with no outer waters, ωB97M-V by Psi4 was 0.9 kJ/mol from the main method on average (1.3% of their free energies' mean size).", "runs": "The runs below include those on rival forms, whose warnings needn't apply to the forms that are used."}, "results": [{"model": "with 12 outer waters", "equation": "[Hf(OH)₂(H₂O)₆]²⁺ + C₃H₆O₃ ⇌ [Hf(C₃H₄O₃)(H₂O)₆]²⁺ + 2 H₂O", "known_error": "We found too few measured constants of this sort to check it. As a rough guide, this is the check of our binding constants. Against 553 binding constants that were measured, or follow from measured constants, ωB97M-V's values with 12 outer waters were 2.5 powers of ten off on average (50% of their mean size), with a mean error of +1.8.", "scatter": "Independent searches of one solute's outer waters scatter by about 6 kJ/mol, which here is a standard deviation of about 1.4 in the value.", "log₁₀ K of exchange": {"ωB97M-V": 9.5, "PBE0-D3(BJ)": 9.7, "r²SCAN-D4": 9.0}, "agreement": "The 3 methods agree in sign, and span 0.7, or 7% of ωB97M-V's value. They share the structures and the model of the water, whose errors aren't in that spread."}, {"model": "with no outer waters", "equation": "[Hf(OH)₂(H₂O)₆]²⁺ + C₃H₆O₃ ⇌ [Hf(C₃H₄O₃)(H₂O)₆]²⁺ + 2 H₂O", "known_error": "We found too few measured constants of this sort to check it. As a rough guide, this is the check of our binding constants. Against 553 binding constants that were measured, or follow from measured constants, ωB97M-V's values with no outer waters were 9.3 powers of ten off on average (185% of their mean size), with a mean error of +9.3.", "log₁₀ K of exchange": {"ωB97M-V": 6.4, "PBE0-D3(BJ)": 6.7, "r²SCAN-D4": 5.8, "LC-ωPBE-D3(BJ)": 7.3}, "agreement": "The 4 methods agree in sign, and span 1.5, or 23% of ωB97M-V's value. They share the structures and the model of the water, whose errors aren't in that spread.", "in_another_continuum": {"ωB97M-V in C-PCM": 4.6}}], "free_energy's_parts_kJ_per_mol": {"ωB97M-V energy in a vacuum": 45.5, "ωB97M-V SMD solvation": -70.8, "B3LYP-D4 nuclear motion, with spin and symmetry": -11.0, "total with no outer waters": -36.3, "ωB97M-V change to the model with outer waters": -17.9, "total with 12 outer waters": -54.2}, "species": [{"species": "[Hf(OH)₂(H₂O)₆]²⁺", "spin": "singlet", "coordination_number": 8, "shape": "dodecahedral", "bonds_to_the_centre": [{"donor": "OH", "B3LYP-D4_lengths_Å": [2.014, 2.015], "ωB97M-V_bond_orders": [0.83, 0.83]}, {"donor": "H₂O", "B3LYP-D4_lengths_Å": [2.299, 2.301, 2.313, 2.314, 2.368, 2.37], "ωB97M-V_bond_orders": [0.34, 0.34, 0.34, 0.34, 0.3, 0.3]}], "ωB97M-V_charges_e": {"Hf": 1.75, "H₂O, on average": 0.2, "OH, on average": -0.47}, "most_positive_proton": {"on": "O", "ωB97M-V_charge_e": 0.444, "B3LYP-D4_bond_length_Å": 0.971}, "ωB97M-V_levels_eV": {"highest filled": -10.858, "lowest empty": 0.367}, "ωB97M-V_dipole_D": 13.22, "ωB97M-V_SMD_solvation_energy_kJ_per_mol": -984.5, "B3LYP-D4_zero_point_energy_kJ_per_mol": 460.3, "symmetry_number": 1.0, "searched": {"relaxations by the learned potential": 264, "constitutions ranked by DFT": 10, "forms that DFT began to relax": 6}, "other_forms": [{"form": "[Hf(OH)₂(H₂O)₅]²⁺", "spin": "singlet", "shape": "pentagonal bipyramidal", "donors": {"H₂O": 5, "OH": 2}, "free_energy_above_it_with_no_outer_waters_kJ_per_mol": {"ωB97M-V": -10.1, "PBE0-D3(BJ)": -17.0, "r²SCAN-D4": -9.5, "LC-ωPBE-D3(BJ)": -16.7}}, {"form": "[Hf(OH)₂(H₂O)₄]²⁺", "spin": "singlet", "shape": "octahedral", "donors": {"OH": 2, "H₂O": 4}, "free_energy_above_it_with_no_outer_waters_kJ_per_mol": {"ωB97M-V": -8.2, "PBE0-D3(BJ)": -18.9, "r²SCAN-D4": -3.6, "LC-ωPBE-D3(BJ)": -21.2}}], "forms_compared_with_outer_waters": {"about": "Each is from its own search, and as DFT left it. Their free energies are by ωB97M-V and the learned potential's vibrations, and are unsure by about 10 kJ/mol. ", "forms": [{"form": "[Hf(OH)₂(H₂O)₆]²⁺", "spin": "singlet", "shape": "dodecahedral", "donors": {"H₂O": 6, "OH": 2}, "free_energy_kJ_per_mol": 0}, {"form": "[Hf(OH)₂(H₂O)₅]²⁺", "spin": "singlet", "shape": "capped trigonal prismatic", "donors": {"H₂O": 5, "OH": 2}, "free_energy_kJ_per_mol": 2}]}, "its_clusters_with_outer_waters": [{"hydrogen_bonds_given_to_the_outer_waters": 8, "hydrogen_bonds_taken_from_them": 2, "ωB97M-V_charge_on_them_e": 0.48, "B3LYP-D4_bonds_to_the_centre_Å": {"OH": [2.056, 2.064], "H₂O": [2.227, 2.276, 2.305, 2.316, 2.347, 2.364]}, "ωB97M-V_chemical_potential_less_that_with_no_outer_waters_kJ_per_mol": -42.9}, {"hydrogen_bonds_given_to_the_outer_waters": 10, "hydrogen_bonds_taken_from_them": 3, "ωB97M-V_charge_on_them_e": 0.54, "B3LYP-D4_bonds_to_the_centre_Å": {"OH": [2.065, 2.069], "H₂O": [2.242, 2.246, 2.3, 2.319, 2.34, 2.371]}, "ωB97M-V_chemical_potential_less_that_with_no_outer_waters_kJ_per_mol": -46.0}]}, {"species": "C₃H₆O₃", "spin": "singlet", "the_ligands'_movable_protons_are_on": {"alcohol O": 1, "carboxyl O": 1}, "most_positive_proton": {"on": "O", "ωB97M-V_charge_e": 0.423, "B3LYP-D4_bond_length_Å": 0.983}, "ωB97M-V_most_negative_donor's_charge_e": -0.63, "ωB97M-V_levels_eV": {"highest filled": -10.341, "lowest empty": 0.957}, "ωB97M-V_dipole_D": 5.71, "ωB97M-V_SMD_solvation_energy_kJ_per_mol": -52.0, "B3LYP-D4_zero_point_energy_kJ_per_mol": 247.4, "symmetry_number": 1, "searched": {"relaxations by the learned potential": 132, "constitutions ranked by DFT": 1, "forms that DFT began to relax": 4}, "its_clusters_with_outer_waters": [{"hydrogen_bonds_given_to_the_outer_waters": 2, "hydrogen_bonds_taken_from_them": 3, "ωB97M-V_charge_on_them_e": 0.04, "ωB97M-V_chemical_potential_less_that_with_no_outer_waters_kJ_per_mol": 10.1}, {"hydrogen_bonds_given_to_the_outer_waters": 2, "hydrogen_bonds_taken_from_them": 3, "ωB97M-V_charge_on_them_e": 0.05, "ωB97M-V_chemical_potential_less_that_with_no_outer_waters_kJ_per_mol": 19.7}, {"hydrogen_bonds_given_to_the_outer_waters": 2, "hydrogen_bonds_taken_from_them": 3, "ωB97M-V_charge_on_them_e": 0.04, "ωB97M-V_chemical_potential_less_that_with_no_outer_waters_kJ_per_mol": 4.3}]}, {"species": "[Hf(C₃H₄O₃)(H₂O)₆]²⁺", "spin": "singlet", "coordination_number": 8, "shape": "dodecahedral", "bonds_to_the_centre": [{"donor": "alcohol O of C₃H₄O₃", "B3LYP-D4_lengths_Å": [1.993], "ωB97M-V_bond_orders": [0.87]}, {"donor": "carboxyl O of C₃H₄O₃", "B3LYP-D4_lengths_Å": [2.15], "ωB97M-V_bond_orders": [0.52]}, {"donor": "H₂O", "B3LYP-D4_lengths_Å": [2.242, 2.271, 2.279, 2.304, 2.306, 2.335], "ωB97M-V_bond_orders": [0.4, 0.37, 0.37, 0.35, 0.34, 0.32]}], "ωB97M-V_charges_e": {"Hf": 1.78, "C₃H₄O₃": -1.07, "H₂O, on average": 0.22}, "most_positive_proton": {"on": "O", "ωB97M-V_charge_e": 0.449, "B3LYP-D4_bond_length_Å": 0.972}, "ωB97M-V_levels_eV": {"highest filled": -9.981, "lowest empty": 0.359}, "ωB97M-V_dipole_D": 24.42, "ωB97M-V_SMD_solvation_energy_kJ_per_mol": -1045.8, "B3LYP-D4_zero_point_energy_kJ_per_mol": 582.9, "symmetry_number": 1, "searched": {"relaxations by the learned potential": 176, "constitutions ranked by DFT": 32, "forms that DFT began to relax": 9}, "other_forms": [{"form": "[Hf(C₃H₅O₃)(OH)(H₂O)₄]²⁺", "spin": "singlet", "shape": "pentagonal bipyramidal", "donors": {"alcohol OH of C₃H₅O₃": 1, "carboxyl O of C₃H₅O₃": 1, "H₂O": 4, "OH": 1}, "the_ligands'_movable_protons_are_on": {"alcohol O, bound to the centre": 1}, "free_energy_above_it_with_no_outer_waters_kJ_per_mol": {"ωB97M-V": -4.7, "PBE0-D3(BJ)": -9.4, "r²SCAN-D4": -1.4, "LC-ωPBE-D3(BJ)": -11.8}}, {"form": "[Hf(C₃H₅O₃)(OH)(H₂O)₅]²⁺", "spin": "singlet", "shape": "dodecahedral", "donors": {"alcohol OH of C₃H₅O₃": 1, "carboxyl O of C₃H₅O₃": 1, "H₂O": 5, "OH": 1}, "the_ligands'_movable_protons_are_on": {"alcohol O, bound to the centre": 1}, "free_energy_above_it_with_no_outer_waters_kJ_per_mol": {"ωB97M-V": 4.9, "PBE0-D3(BJ)": 6.8, "r²SCAN-D4": 6.6, "LC-ωPBE-D3(BJ)": 4.9}}], "B3LYP-D4_harmonic_wavenumbers_cm⁻¹": "44 52 67 98 107 120 126 136 146 157 168 168 189 202 215 217 223 237 241 245 251 262 270 287 298 301 314 324 336 354 372 379 389 396 427 430 434 557 584 592 604 626 639 645 664 684 772 874 943 1061 1114 1138 1294 1327 1348 1376 1438 1446 1546 1569 1572 1580 1585 1608 1678 3020 3037 3128 3134 3728 3734 3735 3736 3738 3739 3805 3809 3812 3814 3817 3819", "B3LYP-D4_atoms_Å": "Hf 0.000 0.000 0.000; O -1.576 0.340 1.172; C -1.623 0.031 2.545; C -2.713 -0.994 2.858; C -0.236 -0.470 2.969; O 0.608 -0.565 1.983; O 0.038 -0.753 4.135; H -1.819 0.954 3.122; H -2.522 -1.937 2.323; H -2.748 -1.199 3.938; H -3.691 -0.600 2.546; O -0.390 -2.235 0.096; O 0.932 0.497 -2.083; O -1.468 -0.660 -1.614; O -0.871 1.987 -0.778; O 2.117 -0.909 -0.091; O 1.311 1.698 0.650; H 0.100 -2.714 0.786; H -0.329 -2.773 -0.712; H 0.839 -0.151 -2.801; H 1.858 0.792 -2.102; H -1.781 0.003 -2.252; H -2.251 -1.162 -1.332; H -1.772 2.183 -0.473; H -0.842 2.172 -1.731; H 2.357 -1.466 0.669; H 2.379 -1.397 -0.890; H 1.389 2.499 0.105; H 2.187 1.513 1.028", "forms_compared_with_outer_waters": {"about": "Each is from its own search, and as DFT left it. Their free energies are by ωB97M-V and the learned potential's vibrations, and are unsure by about 10 kJ/mol. ", "forms": [{"form": "[Hf(C₃H₄O₃)(H₂O)₆]²⁺", "spin": "singlet", "shape": "square antiprismatic", "donors": {"alcohol O of C₃H₄O₃": 1, "carboxyl O of C₃H₄O₃": 1, "H₂O": 6}, "free_energy_kJ_per_mol": 0}, {"form": "[Hf(C₃H₅O₃)(OH)(H₂O)₄]²⁺", "spin": "singlet", "shape": "pentagonal bipyramidal", "donors": {"alcohol OH of C₃H₅O₃": 1, "carboxyl O of C₃H₅O₃": 1, "H₂O": 4, "OH": 1}, "the_ligands'_movable_protons_are_on": {"alcohol O, bound to the centre": 1}, "free_energy_kJ_per_mol": 6}]}, "its_clusters_with_outer_waters": [{"hydrogen_bonds_given_to_the_outer_waters": 11, "hydrogen_bonds_taken_from_them": 2, "ωB97M-V_charge_on_them_e": 0.69, "B3LYP-D4_bonds_to_the_centre_Å": {"alcohol O of C₃H₄O₃": [2.069], "carboxyl O of C₃H₄O₃": [2.169], "H₂O": [2.227, 2.256, 2.258, 2.278, 2.289, 2.301]}, "ωB97M-V_chemical_potential_less_that_with_no_outer_waters_kJ_per_mol": -69.0}], "the_first_cluster's_B3LYP-D4_atoms_Å": "Hf 0.000 0.000 0.000; O -1.762 0.042 1.083; C -1.860 -0.380 2.423; C -2.823 -1.556 2.596; C -0.458 -0.735 2.915; O 0.466 -0.611 2.029; O -0.240 -1.117 4.078; H -2.210 0.460 3.054; H -2.492 -2.418 1.997; H -2.876 -1.856 3.652; H -3.832 -1.264 2.268; O -0.382 -2.241 -0.151; O 1.129 0.654 -1.840; O -1.351 -0.436 -1.756; O -1.009 2.013 -0.470; O 2.051 -1.017 0.030; O 1.258 1.650 0.809; H 0.168 -2.760 0.481; H -0.132 -2.584 -1.052; H 1.068 0.157 -2.705; H 2.073 0.920 -1.717; H -1.355 0.196 -2.523; H -2.303 -0.537 -1.484; H -1.975 1.947 -0.416; H -0.797 2.530 -1.292; H 2.062 -1.837 0.580; H 2.442 -1.283 -0.837; H 1.387 2.441 0.229; H 2.173 1.413 1.129; O -0.213 3.444 -2.616; H -0.634 4.310 -2.728; H 0.646 3.614 -2.155; O 2.130 -2.435 3.939; H 2.275 -2.985 4.724; H 1.295 -1.922 4.104; O 0.817 -0.634 -4.156; H 0.518 -1.497 -3.803; H 0.003 -0.124 -4.341; O 3.664 1.540 -1.326; H 4.453 1.353 -1.855; H 3.884 1.311 -0.393; O -3.769 -0.516 -0.602; H -4.301 0.267 -0.812; H -3.177 -0.241 0.149; O 0.519 -2.998 -2.587; H 1.488 -2.852 -2.485; H 0.418 -3.914 -2.888; O 4.284 -1.177 2.734; H 3.511 -1.593 3.186; H 4.599 -1.852 2.114; O 1.622 -3.343 1.411; H 2.081 -4.168 1.197; H 1.805 -3.157 2.365; O 3.806 1.134 1.416; H 3.974 0.279 1.897; H 4.259 1.822 1.926; O 3.093 -2.044 -2.271; H 3.901 -2.564 -2.139; H 3.281 -1.460 -3.023; O 1.956 3.633 -0.980; H 2.728 3.070 -1.221; H 2.319 4.479 -0.678; O -1.268 1.211 -3.903; H -0.885 2.051 -3.561; H -2.103 1.450 -4.333"}], "run_times": ["a search by a learned potential (OrbMol-v2, with a cheap continuum), with single points by B3LYP-D4 in C-PCM water in PySCF, 3 runs (3 to 23 atoms): 18 to 233 s each on 8 vCPUs (AMD EPYC).", "relaxation of the likeliest forms by B3LYP-D4 in C-PCM water, in PySCF (23 atoms): 755 s on 8 vCPUs (AMD EPYC).", "a search by a learned potential (OrbMol-v2, with a cheap continuum), with single points and forces by B3LYP-D4 in C-PCM water in PySCF, 2 runs (26 to 32 atoms): 287 to 1,531 s each on 8 vCPUs (AMD EPYC).", "relaxation of the likeliest forms by B3LYP-D4 in C-PCM water, in PySCF, 2 runs (3 to 12 atoms): 17 to 184 s each on 4 vCPUs (AMD EPYC).", "vibrations by B3LYP-D4 in C-PCM water, in PySCF, 2 runs (3 to 12 atoms): 5 to 168 s each on 4 vCPUs (AMD EPYC).", "def2-TZVPD single points in PySCF, in four functionals in SMD water, and in ωB97M-V also in C-PCM and a vacuum, 10 runs (3 to 26 atoms): 11 to 1,072 s each on 4 vCPUs (AMD EPYC).", "vibrations by B3LYP-D4 in C-PCM water, in PySCF, 6 runs (17 to 29 atoms): 295 to 1,350 s each on 16 vCPUs (AMD EPYC, Intel Xeon).", "a search of outer waters by a learned potential (OrbMol-v2, with a cheap continuum), 9 runs (48 to 65 atoms): 484 to 1,663 s each on 32 vCPUs (AMD EPYC, Intel Xeon).", "relaxation with outer waters by B3LYP-D4 in C-PCM water, in PySCF, 13 runs (48 to 62 atoms): 517 to 2,234 s each on 16 vCPUs (AMD EPYC, Intel Xeon).", "a search of outer waters by a learned potential (OrbMol-v2, with a cheap continuum), with a closed-shell stand-in for the centre, 6 runs (56 to 65 atoms): 1,150 to 2,121 s each on 32 vCPUs (AMD EPYC, Intel Xeon).", "def2-TZVPD single points in PySCF, in three functionals in SMD water, 5 runs (48 to 56 atoms): 724 to 1,495 s each on 16 vCPUs (AMD EPYC, Intel Xeon).", "def2-TZVPD single points in PySCF, in three functionals in SMD water, 4 runs (59 to 65 atoms): 909 to 1,334 s each on 32 vCPUs (AMD EPYC, Intel Xeon).", "vibrations with outer waters by B3LYP-D4 in C-PCM water, in PySCF, 13 runs (48 to 65 atoms): 1,758 to 9,631 s each on 32 vCPUs (AMD EPYC, Intel Xeon).", "relaxation of the likeliest forms by B3LYP-D4 in C-PCM water, in PySCF (32 atoms): 1,256 s on 16 vCPUs (AMD EPYC).", "def2-TZVPD single points in PySCF, in four functionals in SMD water, and in ωB97M-V also in C-PCM and a vacuum, 3 runs (29 to 32 atoms): 825 to 982 s each on 8 vCPUs (Intel Xeon).", "relaxation with outer waters by B3LYP-D4 in C-PCM water, in PySCF, 2 runs (65 atoms): 975 to 1,594 s each on 32 vCPUs (AMD EPYC)."]}